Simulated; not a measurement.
{"formula": "Sc3Al", "space_group": "Pm-3m", "property": "magnetic ground state among collinear orders", "method": {"name": "r²SCAN", "program": "dft", "known_error": "On metals with no moment on V to Ni or in an f shell in our tests, it told rightly whether a magnet has a net moment or is an antiferromagnet in 4 of 7, gave moments to 7 of 18 that have no magnetic order, and made weak magnets' moments several times too large. Its competing phases and elements may have used any of our builds. Put on one zero, their energies agreed within 0.13 meV per atom in nine of ten, but about one magnetic run in fifty ended in another state."}, "notes": ["The moments are spins alone, and a site's is that within a sphere whose radius is about 0.4 of its atom's shortest bond.", "The polarisation is averaged over about 0.1 eV.", "r²SCAN can give a metal moments that are too large, or that the real one lacks, and can choose the wrong order."], "caution": "Some of these results are doubtful; see the notes after them.", "values": {"magnetic_order": "ferromagnetic", "kind_of_order_is_decided_in_this_method": false, "net_moment_μB_per_formula_unit": 1.75, "magnetisation_T": 0.23, "site_moments_μB": {"Sc": 0.43, "Al": -0.06}, "spin_polarisation_at_fermi_level_percent": 56, "list_of_orders": [{"order": "parallel spins", "energy_meV_per_magnetic_atom": 0}, {"order": "spins opposed in 1/3 of the Sc–Sc pairs at 3.14 Å and 1/3 at 4.44 Å (0.2 to 0.5 μB on Sc)", "energy_meV_per_magnetic_atom": 6.4}, {"order": "spins opposed in 1/3 of the Sc–Sc pairs at 4.44 Å (0.5 μB on only 1/3 of the Sc)", "energy_meV_per_magnetic_atom": 7.6}, {"order": "spins opposed in 1/4 of the Sc–Sc pairs at 3.14 Å and half at 4.44 Å (0.3 μB on Sc)", "energy_meV_per_magnetic_atom": 14.6}]}, "structure": {"cell": {"a": 4.441}, "sites": [["Sc", "3c", 0, 0.5, 0.5], ["Al", "1a", 0, 0, 0]], "relaxed_in": "r²SCAN", "starting_structure": "a calculated one from the Open Quantum Materials Database"}, "ground_state": {"method": "r²SCAN", "program": "dft", "energy_above_hull_meV_per_atom": 35}, "notes_on_the_results": {"notes": ["By their coarse meshes of k-points, the list's energies can be several meV off.", "The crystal lies 35 meV per atom above another structure of this formula, one from the Materials Project in space group P6_3/mmc.", "The magnetic order is undecided, since the lowest states are too close to rank with confidence. One of them has opposed spins and no net moment, and the values are for another.", "This is the lowest state found from seven collinear starts. The list's distances and energies, per Sc, are from rougher runs with fewer k-points, on the structure relaxed from parallel spins. With the two compared states relaxed and with the full k-points, the best other state lies 1.5 meV per Sc higher. The list leaves out the state without moments, which lies at +26."]}}